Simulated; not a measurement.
{"formula": "AlSiP", "space_group": "R3m", "property": "lattice thermal conductivity", "of": {"temperature_K": 300}, "method": {"name": "the phonons' Boltzmann equation with three-phonon, four-phonon and isotope scattering, and wave-like tunnelling between branches, on forces from r²SCAN", "program": "The DFT code, phono3py 4.13 and FourPhonon 1.3, with our own scripts for the force constants", "known_error": "In our test of r²SCAN near 300 K on 44 crystals that are bonded in three dimensions, it lay typically 13% above single crystals' measured values and 50% above polycrystals', and one in ten was off by a factor of 2."}, "notes": ["The crystal is taken as perfectly ordered, and any mixing of its elements on one kind of site, as in a solid solution, would usually lower the conductivity, and greatly if their masses differ widely.", "The conductivity is a mean over directions, for the perfect lattice as it is at 0 K, whether or not that survives to this temperature.", "The force constants were fitted to the forces in 186 randomly displaced supercells, with Born charges found by perturbation theory with r²SCAN.", "The strongest bonds set the cubic forces' share, which says little of a loosely held atom.", "The carriers' medians are weighted by the heat that each mode carries, and that of the free path needn't be the product of the other two. These medians follow whichever modes still carry the heat, so more scattering can raise them.", "Branches are counted from the lowest at each wavevector.", "The phonons' mesh has 2,025 wavevectors, and a listed mode's share of the heat is that of all its equivalent wavevectors together. The modes nearest Γ also stand for the longer waves that the mesh misses, so their shares, and those of the lowest frequencies, depend on the mesh.", "The grains' walls are taken to scatter every phonon. The values by axis within one grain have the bulk crystal's tunnelling.", "An element's sites are numbered in the order in which the structure lists them.", "Wavevectors q are in the reciprocal axes of the conventional cell.", "The remaining notes are on the crystal's structure and ground state.", "The gap in r²SCAN is typically 20 to 30% too narrow, by our tests."], "structure": {"cell": {"a": 3.856, "c": 28.693}, "sites": [["Al", "3a", 0, 0, 0], ["Al", "3a", 0, 0, 0.4445], ["Si", "3a", 0, 0, 0.2194], ["Si", "3a", 0, 0, 0.9133], ["P", "3a", 0, 0, 0.1397], ["P", "3a", 0, 0, 0.3623]], "relaxed_in": "r²SCAN", "starting_structure": "a calculated one from the Alexandria database"}, "values": {"conductivity_W_per_m_K": 83, "conductivity_by_axis_W_per_m_K": {"a": 90, "b": 90, "c": 69}, "isotopically_pure_conductivity_W_per_m_K": 84, "conductivity_in_100_nm_grains_W_per_m_K": 29, "conductivity_by_axis_within_one_100_nm_grain_W_per_m_K": {"a": 33, "b": 33, "c": 23}, "frequency_below_which_heat_is_carried_in_100_nm_grains_cm-1": {"50%": 153, "90%": 273}, "percent_of_heat_by_the_lowest_three_branches_in_100_nm_grains": 41, "lattice_thermal_diffusivity_mm2_per_s": 51, "isochoric_heat_capacity_MJ_per_m3_K": 1.64, "heat_carriers": {"median_free_path_nm": 220, "median_speed_km_per_s": 4.4, "median_lifetime_ps": 48, "percent_of_heat_capacity_that_carries_half_the_heat": 2.1}, "frequency_below_which_heat_is_carried_cm-1": {"50%": 103, "90%": 204}, "percent_of_heat_by_frequency_cm-1": {"0 to 50": 14, "50 to 75": 20, "75 to 100": 14, "100 to 125": 12, "125 to 150": 11, "150 to 175": 10, "175 to 200": 8, "200 to 225": 4, "225 to 250": 2, "over 250": 5}, "percent_of_heat_by_branch": {"1": 22, "2": 21, "3": 20, "4": 7, "5": 7, "6": 7, "7 to 18": 16}, "modes_that_carry_the_most_heat": [{"branch": 3, "at": "q = (1/15, 0, 0)", "equivalent_wavevectors": 6, "frequency_cm-1": 57, "speed_km_per_s": 8.4, "lifetime_ps": 200, "percent_of_heat": 3.5}, {"branch": 3, "at": "q = (0, 1/15, 1/3)", "equivalent_wavevectors": 6, "frequency_cm-1": 62, "speed_km_per_s": 8.0, "lifetime_ps": 190, "percent_of_heat": 2.5}, {"branch": 3, "at": "q = (1/15, 0, 1/3)", "equivalent_wavevectors": 6, "frequency_cm-1": 65, "speed_km_per_s": 8.3, "lifetime_ps": 160, "percent_of_heat": 2.3}, {"branch": 1, "at": "q = (1/15, 0, 0)", "equivalent_wavevectors": 6, "frequency_cm-1": 29, "speed_km_per_s": 4.3, "lifetime_ps": 420, "percent_of_heat": 2.0}, {"branch": 2, "at": "q = (1/15, 0, 0)", "equivalent_wavevectors": 6, "frequency_cm-1": 32, "speed_km_per_s": 4.6, "lifetime_ps": 330, "percent_of_heat": 1.8}, {"branch": 2, "at": "q = (1/15, 0, 1/3)", "equivalent_wavevectors": 6, "frequency_cm-1": 38, "speed_km_per_s": 5.2, "lifetime_ps": 270, "percent_of_heat": 1.5}, {"branch": 3, "at": "q = (1/15, 1/15, 1/3)", "equivalent_wavevectors": 12, "frequency_cm-1": 99, "speed_km_per_s": 7.4, "lifetime_ps": 84, "percent_of_heat": 1.4}, {"branch": 2, "at": "q = (0, 1/15, 1/3)", "equivalent_wavevectors": 6, "frequency_cm-1": 39, "speed_km_per_s": 5.2, "lifetime_ps": 240, "percent_of_heat": 1.3}], "heat_capacity_weighted_anharmonic_linewidth_percent_of_frequency": 0.3, "cubic_forces_at_classical_thermal_displacements_percent_of_harmonic": 15, "four_phonon_percent_of_heat_carrying_phonons_scattering": 7, "tunnelling_percent_of_conductivity": 0}, "ground_state": {"method": "r²SCAN", "program": "dft", "energy_above_hull_meV_per_atom": 61, "magnetic_order": "none"}, "notes_on_the_results": {"notes": ["The conductivity would be 9% higher without four-phonon scattering, and 2% lower in the relaxation-time approximation.", "Our own correction for the longest sound waves, which phono3py's mesh samples poorly, gives 9% of the conductivity.", "By the fitted force constants, the lowest optical mode at Γ is 99 cm⁻¹, moving the atoms mostly perpendicular to c, with 49% of its kinetic energy on P (34% on P2 and 15% on P1) and 42% on Al (31% on Al1 and 12% on Al2); and the lowest mode of the waves that double the cell, at q = (0, 0, 3/2), is 64 cm⁻¹, moving the atoms mostly perpendicular to c, with 51% of its kinetic energy on Si (26% on Si1 and 25% on Si2), 27% on P (27% on P1) and 22% on Al (21% on Al2).", "A separate calculation of its harmonic spectrum, by frozen waves, found no imaginary mode at its own wavevectors."]}, "run_times": {"this_property": ["Drawing of randomly displaced supercells: 1 s on 4 vCPUs (Intel Xeon).", "r²SCAN single point, 182 runs: from 7 s (18 atoms, 18 k-points) to 20 s (30 atoms, 12 k-points) on 4 vCPUs (AMD EPYC), summing to 37 min.", "r²SCAN single point, 8 runs: from 6 s to 11 s (both of those: 30 atoms, 20 k-points) on 16 vCPUs, summing to 67 s.", "r²SCAN DFPT permittivity and Born charges with their ground state (6 atoms, 121 k-points, further k-points of its own for the field's response): 41 s on 4 vCPUs (AMD EPYC).", "phono3py and FourPhonon, phonon Boltzmann transport with three-phonon scattering and randomly sampled four-phonon processes, after a fit of force constants to given forces (6 atoms, 2,025 three-phonon q-points): 2.9 min on 16 vCPUs (AMD EPYC).", "Together these used 3.6 vCPU-hours."]}}